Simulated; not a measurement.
{"formula": "Mn2RhZn", "space_group": "F-43m", "property": "orbital make-up of the electronic states", "method": {"name": "r²SCAN, with Löwdin's projections of the states", "program": "our DFT code", "known_error": "In our tests on 61 crystals, our DFT code and VASP agreed within 0.05 eV on a centre and 1 point on a share nine times in ten, but another choice of orbitals often changes a share by 10 to 60% of itself, and typically moves a centre by 0.1 eV, or by 0.3 for an early metal's d and 0.7 for a metal's p."}, "notes": ["Our DFT code projects the states on free atoms' orbitals, made orthogonal by Löwdin's method, and our own script averages over energy, so counts and shares are approximate.", "A shell's centre is the mean energy of the middle 80% of its filled states, over all its element's atoms, and its marks are the means around their 10% and 90% points. Its count includes its share of the bonds, so a formally empty shell has one too.", "In our tests against measurement (in arXiv:1505.05245 and arXiv:2007.11150), r²SCAN put the d states of Zn and Cd 1.6 to 3.2 eV too high.", "Energies are from the Fermi level, and states are counted down to −12 eV, or −17 for Zn 3d. A shell may have gaps between its marks, so its centre is a mean and needn't be a level. Weight in a distant band can pull a mark far out, and the centre too.", "Densities of states are of both spins, and are converged to about 5%, except beside narrow peaks and in dips. Those at the Fermi level are averaged over about 0.1 eV, so beside a steep edge they take in its tail.", "The rest of the states lies in shells that aren't named, such as most elements' outer s, or in no orbital, as between the atoms. Most metals' empty p shells aren't projected on, so their neighbours' counts and shares take in part of that weight.", "The remaining notes are on the crystal's structure and ground state.", "r²SCAN can give a metal moments that are too large, or that the real one lacks, and can choose the wrong order.", "r²SCAN's large moments on Mn made several metals' volumes over 5% too large in our tests."], "caution": "The crystal's structure or ground state is in some doubt; see the notes after the results.", "structure": {"cell": {"a": 6.056}, "sites": [["Mn", "4a", 0, 0, 0], ["Mn", "4c", 0.25, 0.25, 0.25], ["Rh", "4b", 0.5, 0.5, 0.5], ["Zn", "4d", 0.75, 0.75, 0.75]], "relaxed_in": "r²SCAN", "starting_structure": "a calculated one from the Alexandria database"}, "values": {"filled_shells": {"Mn 3d": {"electrons_per_atom": 5.6, "centre_eV": -3.2, "lower_mark_eV": -4.6, "upper_mark_eV": -1.2}, "Rh 4d": {"electrons_per_atom": 8.7, "centre_eV": -2.54, "lower_mark_eV": -4.7, "upper_mark_eV": -1.1}, "Zn 3d": {"electrons_per_atom": 10.0, "centre_eV": -7.3, "lower_mark_eV": -7.4, "upper_mark_eV": -6.8}}, "states_at_the_fermi_level_per_eV_per_atom": 0.45, "mean_states_per_eV_per_atom_in_ranges_from_the_fermi_level": {"−1.5 to 0 eV": 0.67, "−0.3 to 0 eV": 0.53, "0 to 0.3 eV": 0.4, "0 to 1.5 eV": 0.61}, "shares_at_the_fermi_level_percent": {"Mn 3d": 48, "Rh 4d": 17, "Zn 3d": 1, "the rest": 35}, "states_at_the_fermi_level_per_eV_per_atom_of_its_element": {"Mn 3d": 0.44, "Rh 4d": 0.31, "Zn 3d": 0.009}}, "ground_state": {"method": "r²SCAN", "program": "our DFT code", "energy_above_hull_meV_per_atom": 30, "magnetic_order": "antiferromagnetic"}, "notes_on_the_results": {"notes": ["Within 1.5 eV of the Fermi level the density of states, per eV and atom and averaged over about 0.1 eV, is highest (1.19) at −1.25 eV. Within 1.5 eV of the Fermi level it is lowest (0.34) at +0.35 eV.", "The remaining notes are on the crystal's structure and ground state.", "In its magnetic order, a distortion strains the crystal by up to 1.2% and shifts atoms by up to 0.05 Å, which is averaged out in the structure that is given."]}, "run_times": {"this_property": ["Our DFT code, r²SCAN single point with density of states (8 atoms, 10×10×10 k-mesh, 18×18×18 k-mesh for the density of states, spin-polarised): 56 s on 16 vCPUs (AMD EPYC)."]}}